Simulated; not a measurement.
{"formula": "Pd8Sn2Se", "space_group": "C2/m", "property": "plasma frequency and Fermi velocity", "method": {"name": "r²SCAN", "program": "The DFT code and BoltzTraP2 26.3.1", "known_error": "In our tests on 28 metals, its plasma frequencies missed the measured ones by 13% in the median and were mostly too high, most of all in the magnets Fe and FeSn, at 1.7 and 2.6 times the measured."}, "notes": ["BoltzTraP2 interpolated the bands from 814 irreducible k-points. The sums over the Fermi surface are at 300 K, without spin–orbit coupling. The plasma frequency is Drude's, unscreened. All electrons are taken to have one mean free path λ, which isn't calculated. Correlations that make electrons heavier are left out."], "structure": {"cell": {"a": 14.903, "b": 4.548, "c": 5.745, "beta": 111.01}, "sites": [["Pd", "4i", 0.1252, 0, 0.4091], ["Pd", "4i", 0.1494, 0, 0.9158], ["Pd", "4i", 0.3083, 0, 0.7755], ["Pd", "4i", 0.4936, 0, 0.241], ["Sn", "4i", 0.3208, 0, 0.3149], ["Se", "2a", 0, 0, 0]], "relaxed_in": "r²SCAN", "starting_structure": "a calculated one from the Alexandria database"}, "values": {"plasma_frequency_eV": 4.09, "rms_fermi_velocity_1e5_m_per_s": 5.12, "resistivity_times_mean_free_path_1e-16_ohm_m2": 16.7, "lowest_plasma_frequency_eV": 2.54, "highest_plasma_frequency_eV": 5.6, "resistivity_times_mean_free_path_along_best_axis_1e-16_ohm_m2": 10.0, "resistivity_times_mean_free_path_along_worst_axis_1e-16_ohm_m2": 36.1}, "ground_state": {"method": "r²SCAN", "program": "dft", "energy_above_hull_meV_per_atom": 62, "magnetic_order": "none"}, "notes_on_the_results": {"notes": ["The plasma frequency is 5.60 eV along b, 3.52 at 7° from the normal to the ab plane and 2.54 at 7° from a, with a root mean square of 4.09. On their own k-mesh, these sums have 0.40 states per eV and atom at the Fermi level.", "The resistivity times λ is 10.0 × 10⁻¹⁶ Ω m² along b, 18.9 at 5° from the normal to the ab plane and 36.1 at 5° from a, with a harmonic mean of 16.7."]}, "run_times": {"this_property": ["r²SCAN single point with band energies, 5 runs (11 atoms, 243 k-points): from 29 s (bands at 116 k-points) to 69 s (bands at 814 k-points) on 16 vCPUs (Intel Xeon), summing to 3.9 min.", "BoltzTraP2, band interpolation and Boltzmann transport, 3 runs (11 atoms, 6 bands): from 4 s (116 irreducible k-points) to 6 s (814 irreducible k-points) on 4 vCPUs (AMD EPYC), summing to 15 s.", "Together these used 64 vCPU-minutes."]}}